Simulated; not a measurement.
{"property": "XPS core-level shifts at a defect", "host": "bulk hexagonal BN", "formula": "BN", "space_group": "P6_3/mmc", "defect": "a vacancy of N", "symbol": "v_N(+1)", "charge": 1, "series": ["Core-level shifts of the host's atoms around native defects in bulk hexagonal BN"], "method": "Every value is calculated by DFT, and not measured, in the plane-wave PAW program VASP 6.6.1. The cell has 168 sites, on the measured lattice (Wyckoff, Crystal Structures, volume 1, 1963), with one mean-value k-point, a cutoff of 410 eV and the PAW files B_GW and N. The start is the lowest state of this charge in an earlier search of many sites, shapes and spins, in r²SCAN and HSE06. Its relaxation is in the meta-GGA r²SCAN, as a closed shell. That state's bonds, charges and core levels are used to choose at most three atoms, within 5.5 Å of the defect. On that structure, r²SCAN, the screened hybrid HSE06 and the GGA PBEsol give each one's binding energy as the difference of two total energies (ΔSCF), without and with a whole core hole. Its electron leaves the cell, the valence electrons relax, and the atoms and the other core electrons are held. The hole has no spin, and there is no spin–orbit coupling. Such an energy holds a constant of the PAW file, so only its shift is given, from a reference in the same supercell. Our own code aligns each cell with the perfect one by its far atoms' core levels, and takes out the potential of a charged defect's images, as Kumagai and Oba's point charges (Phys. Rev. B 89, 195205) in the crystal's calculated static permittivity. Bader charges are from critic2, with the smooth valence density summed in the whole density's basins, so they can differ from all-electron ones. The warm-ups start from neutral atoms' density, which in a charged cell draws a harmless warning from VASP's mixer (BRMIX).", "definitions": "A positive shift is to a higher binding energy. It's that between two peaks of one sample, with one Fermi level, in the limit of few defects. A defect that moves the Fermi level also moves all the peaks together, which isn't counted. A charged defect's own potential is counted, with no screening by free carriers or by a nearby defect of the other sign. The initial-state part is from the Kohn–Sham core level in the ground state, and the screening part is the rest, which is negative where the electrons screen the hole better than at the reference. The final state is the one that an SCF with a closed shell reached, and there are no satellites, widths or intensities. Few atoms lie beside a dilute defect, so a shift doesn't show that its peak could be seen. A small v is a vacancy.", "lab_check": "This method missed its lab check, whose mark was a mean miss of 25%. On 36 shifts of a host's atom with one or two known bonds changed, r²SCAN's mean miss was 0.63 eV, or 56% of the measured shifts' mean size (59% in HSE06 and 52% in PBEsol). Of the 34 that were measured at 0.3 eV or more, it gave 33 the right sign and 1 almost no shift, but it gave the smaller shift of Si–H in silicon the wrong sign. All are lines of O, C, Si, Ge or As, so no metal's line was checked, and none was measured at a lone defect in a bulk crystal. They are of the same bond at a surface, at an interface or in a film, where its strain, screening and charge differ. Our shift was too large in 13 of the 14 where our defect was charged (mostly O–H), and too small in 15 of the 22 where it was neutral. On 6 shifts between two forms of a guest, mostly in heavily doped or implanted samples, r²SCAN's mean miss was 2.55 eV (89%), with every sign right. Most of that miss is from two shifts in SiO₂ between forms of opposite charge, which it made about 2.5 times too large.", "known_error": "In our tests in r²SCAN, a cell about twice as large moved 35 shifts at 16 charged defects by a mean 0.02 eV (1.5% of their mean size) and at most 0.08, and 12 shifts at 6 neutral ones by a mean 0.04 eV (6%) and at most 0.15, at a deep defect in silicon. A cutoff of 600 eV with harder PAW files for the light elements moved 20 shifts by a mean 0.01 eV (0.7%). Like atoms' core levels in the perfect cells differ by up to 0.04 eV, and mostly by under 0.01, so a shift of under 0.1 eV means little. Searching 61 defects again, with three times the random moves, found a lower state at 7 of their 183 stable charges (4%).", "notes": ["Any electrons in the empty site are counted in its neighbours' Bader charges, and can be shared out unevenly among like atoms, so only their sum is reliable.", "In our test on one pair of gas molecules, the frozen core of this PAW file for B made the B 1s shift 7% larger than all-electron ΔSCF's in PySCF."], "lines": [{"line": "B 1s", "atom": "B3", "which": "the B whose bonds the defect changes most, or one of several such, which is on or near a site of its own, 1.5 Å from the nearest part of the defect", "neighbours_in_r²SCAN": "2 N at 1.41 to 1.42 Å", "Bader_charge_in_r²SCAN_e": 1.7, "against": "the line of B in the perfect crystal", "shift_eV": {"r²SCAN": 1.52, "HSE06": 1.67, "PBEsol": 1.55}, "agreement_between_methods": "The three methods agree on the sign. They span 0.15 eV, or 9% of their mean size.", "parts_in_r²SCAN_eV": {"initial_state": 2.45, "screening": -0.93}, "alignment_and_images_included_in_r²SCAN_eV": 0.62, "reference_sites_in_r²SCAN": [{"neighbours": "3 N at 1.45 Å", "Bader_charge_e": 2.22}], "shift_in_r²SCAN_in_a_cell_of_344_sites_eV": 1.57}, {"line": "N 1s", "atom": "N7", "which": "of the N at and around the defect, the one with the largest initial-state shift, which is on or near a site of its own, 2.5 Å from the nearest part of the defect", "neighbours_in_r²SCAN": "3 B at 1.41 to 1.48 Å", "Bader_charge_in_r²SCAN_e": -2.22, "against": "the line of N in the perfect crystal", "shift_eV": {"r²SCAN": 1.28, "HSE06": 1.29, "PBEsol": 1.23}, "agreement_between_methods": "The three methods agree on the sign. They span 0.06 eV, or 5% of their mean size.", "parts_in_r²SCAN_eV": {"initial_state": 1.41, "screening": -0.13}, "alignment_and_images_included_in_r²SCAN_eV": 0.61, "reference_sites_in_r²SCAN": [{"neighbours": "3 B at 1.45 Å", "Bader_charge_e": -2.22}], "shift_in_r²SCAN_in_a_cell_of_344_sites_eV": 1.35}], "structure_in_r²SCAN": {"shape": "A 3-fold site of N is empty.", "largest_force_eV_per_Å": 0.01, "triplet_above_the_closed_shell_at_this_structure_and_k_point_eV": 3.61, "nearest_and_most_shifted_atoms": {"columns": "atom, x, y and z (Å from the defect's middle), Bader charge (e), and initial-state shift (eV; B 1s and N 1s) from its own site in the perfect crystal, or for one of the defect's own atoms from its reference", "rows": ["B1 0.016 -1.409 0.001 +1.71 +2.46", "B2 -1.233 0.757 0.003 +1.70 +2.46", "B3 1.263 0.756 0.002 +1.70 +2.45", "N4 -1.219 -2.098 0.000 -2.22 +1.41", "N5 1.251 -2.098 0.000 -2.22 +1.41", "N6 -2.447 0.031 0.002 -2.22 +1.41", "N7 2.477 0.031 0.001 -2.22 +1.41", "N8 -1.212 2.172 0.003 -2.22 +1.40", "N9 1.243 2.171 0.003 -2.22 +1.40", "B10 -2.492 -1.414 0.001 +2.23 +1.09", "B11 2.524 -1.413 0.000 +2.23 +1.09", "B12 0.016 2.932 0.003 +2.23 +1.10", "B13 -0.012 -0.018 -3.311 +2.22 +0.53", "B14 -0.012 -0.018 3.313 +2.22 +0.53", "N15 1.239 0.705 -3.302 -2.22 +0.56", "N16 1.239 0.705 3.304 -2.22 +0.56"]}, "primitive_cell_Å": ["2.5040 0.0000 0.0000", "-1.2520 2.1685 0.0000", "0.0000 0.0000 6.6610"], "supercell_matrix": [[-2, 3, -1], [-2, 3, 1], [5, 3, -1]], "nearest_image_Å": 12.8}, "run_times": ["r²SCAN relaxation in VASP, with core levels and a triplet's single point (167 atoms): 536 s on 16 vCPUs (AMD EPYC).", "r²SCAN relaxation of the perfect cell in VASP, with core levels (168 atoms): 107 s on 16 vCPUs (AMD EPYC).", "r²SCAN single point in VASP, and its Bader charges in critic2, 2 runs (167 to 168 atoms): 213 to 228 s each on 16 vCPUs (AMD EPYC).", "r²SCAN single points without a core hole and with each, in VASP, from a semilocal warm-up, 3 runs (167 to 168 atoms): 222 to 498 s each on 16 vCPUs (AMD EPYC, Intel Xeon).", "HSE06 single point without a core hole, in VASP, from a semilocal warm-up, 2 runs (167 to 168 atoms): 337 to 569 s each on 16 vCPUs (Intel Xeon).", "HSE06 single point with a core hole, in VASP, from a semilocal warm-up, 4 runs (167 to 168 atoms): 278 to 460 s each on 16 vCPUs (AMD EPYC, Intel Xeon).", "PBEsol single points without a core hole and with each, in VASP, from a semilocal warm-up, 3 runs (167 to 168 atoms): 134 to 156 s each on 16 vCPUs (AMD EPYC, Intel Xeon).", "PBEsol single point without a core hole, in VASP, from a semilocal warm-up (168 atoms): 57 s on 16 vCPUs (AMD EPYC).", "r²SCAN relaxation in VASP, with core levels and a triplet's single point (343 atoms): 1,497 s on 32 vCPUs (AMD EPYC).", "r²SCAN relaxation of the perfect cell in VASP, with core levels (344 atoms): 555 s on 32 vCPUs (AMD EPYC).", "r²SCAN single points without a core hole and with each, in VASP, from a semilocal warm-up, 3 runs (343 to 344 atoms): 444 to 1,251 s each on 32 vCPUs (AMD EPYC, Intel Xeon)."]}